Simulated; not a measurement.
{"material": "amorphous Ti₀.₈Lu₀.₂O₁.₉ on GaN", "family": "amorphous insulators on GaN and silicon carbide", "design": {"channel": "GaN", "host": "Ti", "guest": "Lu", "share": 0.2, "nitrogen": 0}, "what": "one cell of amorphous Ti₀.₈Lu₀.₂O₁.₉", "formula": "Lu8Ti32O76", "method": "Quenched from the melt with the learned potential PET-MAD, which also gave the vibrations, and relaxed with its cell in r²SCAN (our DFT code). The gap with vibrations is from one snapshot, so its difference from the gap at rest is noisy. A gap is at Γ. It passes over one filled level for every 20 anions, and up to as many empty ones that are spread over fewer than ten atoms. Our DFT code is version 0.2.0, and VASP is version 6.6.1, in our patched build r10. PET-MAD gives forces in two ways, as the gradient of its energy and by a quicker direct prediction, which needn't agree with it. This cell was quenched with the gradient, and the glasses in the method's own check against measurements with the direct forces. The optical permittivity is from r²SCAN in VASP.", "check_against_measurements": {"summary": "Barriers for holes were compared with 18 photoemission values from three groups, mostly of simple oxides on GaN. A change of insulator within one group's values was 0.63 eV off, against 1.03 eV for predicting no change, but among the metal oxides alone it was hardly better than predicting no change. Barriers for electrons failed the same check (1.6 eV off, no better than no change), and oxynitrides, the interface's own dipole and the other properties are unchecked.", "properties": {"barrier for holes": {"bar": "missed, with an error in a change of 0.63 eV, where 0.5 was allowed and predicting no change gives 1.03", "least_change_taken_as_resolved": "0.65 eV"}}, "failed": {"barrier for electrons": "an error in a change of 1.63 eV, against a bar of 0.50 and 1.60 for predicting no change"}}, "known_limit": "Against 12 measured cases on GaN and SiC, ten of this method's conduction edges were within about 0.8 eV, as often high as low. MgO's was about 3 eV too low, and that of an oxide of Al and Ti 1.5 eV too high. So a change in the barrier for electrons between insulators was no better than predicting none.", "caveats": ["By our own rule, a cell is partly crystallised if its cations' strongest Bragg peak is over half a perfect crystal's. Glassy ones have 0.15 to 0.4 of it, and some lie between.", "The hybrid's gaps of these glasses can miss those of real films by about 2 eV either way. Silica's is 9.9 eV against a measured 8.9 (Afanas'ev and Stesmans, 2000), and MgO's barriers on GaN are 2.3 eV for holes and 0.1 for electrons, against a measured 1.2 and 2.8 (Supardan and colleagues, 2019)."], "quench_ps": 14.7, "partly_crystallised": false, "density_g_cm3": 4.667, "optical_permittivity_zz": 4.637, "gap_ev": {"r2scan": 3.202, "hse06": 4.401, "dielectric_dependent_pbe0": 4.843, "dielectric_dependent_pbe0_with_vibrations": 4.551}, "cations": {"Lu": {"anions_around": 7.25, "median_bond_angstrom": 2.267}, "Ti": {"anions_around": 5.625, "median_bond_angstrom": 1.936}}, "largest_force_left_ev_angstrom": 0.016, "structure_from_learned_potential": {"lattice_angstrom": [[11.412, 0.0, 0.0], [0.0, 11.412, 0.0], [0.0, 0.0, 11.412]], "sites_fractional": [["O", 0.6786, 0.1889, 0.3639], ["Lu", 0.6424, 0.5947, 0.8855], ["O", 0.9558, 0.8092, 0.762], ["O", 0.2666, 0.6685, 0.4501], ["Ti", 0.3547, 0.6861, 0.8489], ["O", 0.6304, 0.2017, 0.1197], ["Ti", 0.1332, 0.0774, 0.0156], ["O", 0.884, 0.6385, 0.5983], ["Ti", 0.2703, 0.6273, 0.5929], ["O", 0.6473, 0.6911, 0.7244], ["O", 0.11, 0.0178, 0.1731], ["Ti", 0.7344, 0.789, 0.1083], ["O", 0.8037, 0.313, 0.9779], ["Ti", 0.7264, 0.6215, 0.6106], ["O", 0.2222, 0.2828, 0.4177], ["O", 0.4422, 0.5683, 0.5828], ["Ti", 0.1286, 0.3758, 0.5204], ["Ti", 0.9497, 0.975, 0.1926], ["O", 0.4727, 0.3145, 0.6116], ["Ti", 0.2584, 0.9329, 0.2179], ["O", 0.151, 0.7848, 0.1704], ["O", 0.4599, 0.6007, 0.9291], ["O", 0.6608, 0.484, 0.5471], ["O", 0.763, 0.469, 0.7643], ["O", 0.8711, 0.4158, 0.1794], ["Ti", 0.9959, 0.7108, 0.2159], ["O", 0.7266, 0.9544, 0.4267], ["O", 0.471, 0.4254, 0.3996], ["Ti", 0.1577, 0.8042, 0.9982], ["O", 0.8007, 0.9915, 0.8761], ["O", 0.8779, 0.207, 0.7404], ["Ti", 0.9679, 0.1395, 0.6294], ["O", 0.2198, 0.2082, 0.0538], ["O", 0.6225, 0.9626, 0.7505], ["O", 0.2837, 0.4264, 0.9848], ["O", 0.3017, 0.3053, 0.7702], ["O", 0.0148, 0.3748, 0.9616], ["Ti", 0.7521, 0.0889, 0.7416], ["Ti", 0.3798, 0.3001, 0.4773], ["O", 0.6585, 0.2112, 0.8314], ["O", 0.741, 0.7819, 0.9295], ["Ti", 0.9471, 0.2903, 0.0759], ["Ti", 0.0466, 0.4558, 0.2619], ["O", 0.0505, 0.6295, 0.3316], ["Lu", 0.2532, 0.1367, 0.6818], ["Lu", 0.26, 0.2752, 0.2285], ["Ti", 0.6148, 0.8455, 0.4177], ["O", 0.029, 0.7263, 0.9633], ["O", 0.41, 0.5847, 0.1598], ["O", 0.848, 0.0202, 0.6318], ["O", 0.6445, 0.8167, 0.2486], ["Lu", 0.1189, 0.5375, 0.9587], ["O", 0.2616, 0.9497, 0.034], ["O", 0.9081, 0.1773, 0.4874], ["Ti", 0.103, 0.8786, 0.7516], ["Lu", 0.2529, 0.642, 0.2688], ["O", 0.1, 0.2509, 0.623], ["O", 0.2077, 0.4611, 0.2656], ["O", 0.4875, 0.6848, 0.3566], ["O", 0.1117, 0.5378, 0.5951], ["Lu", 0.6482, 0.3374, 0.678], ["Ti", 0.7553, 0.5227, 0.149], ["O", 0.3807, 0.8133, 0.1897], ["Ti", 0.8913, 0.8631, 0.9061], ["Ti", 0.5032, 0.7158, 0.2021], ["O", 0.0168, 0.4091, 0.4161], ["O", 0.8099, 0.5457, 0.9765], ["O", 0.8333, 0.6676, 0.1843], ["O", 0.42, 0.3566, 0.1659], ["O", 0.6103, 0.4375, 0.0358], ["O", 0.2411, 0.8391, 0.8457], ["O", 0.4635, 0.2861, 0.9538], ["O", 0.5141, 0.8785, 0.5401], ["Ti", 0.3961, 0.4322, 0.704], ["Ti", 0.6185, 0.9238, 0.9088], ["O", 0.4335, 0.2177, 0.3457], ["O", 0.0618, 0.3043, 0.194], ["O", 0.0986, 0.0193, 0.6741], ["O", 0.2902, 0.5574, 0.7697], ["O", 0.496, 0.0329, 0.9467], ["Ti", 0.483, 0.8695, 0.6906], ["O", 0.6589, 0.4972, 0.2686], ["Ti", 0.8698, 0.4402, 0.8799], ["Lu", 0.5777, 0.3252, 0.2714], ["O", 0.2738, 0.9313, 0.3736], ["Ti", 0.0156, 0.6345, 0.6786], ["O", 0.4797, 0.8289, 0.8733], ["Ti", 0.3609, 0.973, 0.8971], ["O", 0.6267, 0.6691, 0.0843], ["O", 0.9595, 0.855, 0.2911], ["O", 0.9948, 0.5402, 0.8092], ["O", 0.0523, 0.5657, 0.1283], ["Ti", 0.5372, 0.5582, 0.4583], ["O", 0.3242, 0.0795, 0.2276], ["O", 0.6666, 0.7005, 0.4831], ["Ti", 0.4354, 0.4647, 0.0528], ["O", 0.8889, 0.8716, 0.0765], ["O", 0.3552, 0.1312, 0.5283], ["O", 0.5305, 0.4486, 0.7815], ["O", 0.143, 0.7459, 0.6596], ["Ti", 0.7616, 0.1106, 0.4747], ["O", 0.8398, 0.0692, 0.2382], ["O", 0.058, 0.943, 0.9145], ["Lu", 0.6562, 0.0452, 0.2268], ["O", 0.2518, 0.6732, 0.9818], ["O", 0.6615, 0.9367, 0.0687], ["Ti", 0.3857, 0.0547, 0.3843], ["O", 0.2874, 0.4283, 0.5603], ["O", 0.2529, 0.1053, 0.8735], ["O", 0.5174, 0.9801, 0.3427], ["Ti", 0.3132, 0.2732, 0.9288], ["O", 0.377, 0.7441, 0.6887], ["O", 0.6795, 0.1635, 0.6035], ["Ti", 0.636, 0.2758, 0.9808], ["O", 0.9838, 0.1352, 0.0338], ["O", 0.3774, 0.9866, 0.7277]]}, "structure_after_r2scan": {"lattice_angstrom": [[11.198, 0.202, 0.098], [0.202, 11.176, -0.116], [0.098, -0.116, 11.796]], "sites_fractional": [["O", 0.6769, 0.2034, 0.3642], ["Lu", 0.646, 0.6063, 0.8785], ["O", 0.9489, 0.8111, 0.7854], ["O", 0.2592, 0.6709, 0.4676], ["Ti", 0.3508, 0.6781, 0.8461], ["O", 0.6344, 0.2026, 0.1119], ["Ti", 0.1326, 0.0778, 0.0232], ["O", 0.8814, 0.6581, 0.6032], ["Ti", 0.2686, 0.6232, 0.6024], ["O", 0.6253, 0.7051, 0.7151], ["O", 0.1112, 0.0118, 0.1721], ["Ti", 0.732, 0.7938, 0.1116], ["O", 0.8007, 0.3022, 0.9496], ["Ti", 0.7274, 0.6191, 0.6164], ["O", 0.23, 0.283, 0.4117], ["O", 0.4455, 0.5647, 0.5834], ["Ti", 0.1353, 0.3728, 0.5205], ["Ti", 0.9433, 0.9867, 0.1918], ["O", 0.4912, 0.3078, 0.6001], ["Ti", 0.2735, 0.925, 0.208], ["O", 0.172, 0.7751, 0.1661], ["O", 0.4592, 0.592, 0.9253], ["O", 0.6739, 0.4814, 0.5417], ["O", 0.7639, 0.5018, 0.7512], ["O", 0.8199, 0.3851, 0.1649], ["Ti", 0.0065, 0.7047, 0.189], ["O", 0.7374, 0.9452, 0.4553], ["O", 0.4851, 0.422, 0.3985], ["Ti", 0.158, 0.8053, 0.0021], ["O", 0.7576, 0.0119, 0.9018], ["O", 0.8798, 0.2983, 0.7196], ["Ti", 0.9614, 0.1687, 0.6483], ["O", 0.2227, 0.2058, 0.0564], ["O", 0.6209, 0.9472, 0.751], ["O", 0.2743, 0.4226, 0.9833], ["O", 0.317, 0.2933, 0.7686], ["O", 0.0121, 0.3634, 0.9526], ["Ti", 0.7175, 0.0771, 0.7419], ["Ti", 0.3939, 0.297, 0.4717], ["O", 0.649, 0.2105, 0.8145], ["O", 0.7425, 0.7891, 0.9309], ["Ti", 0.9463, 0.3002, 0.0823], ["Ti", 0.0686, 0.4656, 0.2763], ["O", 0.0681, 0.6371, 0.3142], ["Lu", 0.262, 0.1284, 0.6794], ["Lu", 0.2737, 0.2713, 0.2265], ["Ti", 0.6243, 0.8439, 0.4221], ["O", 0.0193, 0.7283, 0.0124], ["O", 0.4059, 0.5868, 0.1496], ["O", 0.8795, 0.0516, 0.7234], ["O", 0.6549, 0.8057, 0.2571], ["Lu", 0.1019, 0.5325, 0.9671], ["O", 0.2619, 0.9466, 0.0319], ["O", 0.9159, 0.1559, 0.5025], ["Ti", 0.0943, 0.8847, 0.7613], ["Lu", 0.2715, 0.6545, 0.2903], ["O", 0.109, 0.2502, 0.6224], ["O", 0.2275, 0.4675, 0.2701], ["O", 0.4726, 0.6736, 0.3575], ["O", 0.1092, 0.5331, 0.6031], ["Lu", 0.673, 0.3398, 0.6678], ["Ti", 0.7498, 0.5273, 0.1239], ["O", 0.4033, 0.8126, 0.191], ["Ti", 0.8736, 0.8925, 0.913], ["Ti", 0.5185, 0.6909, 0.2067], ["O", 0.0229, 0.4157, 0.4191], ["O", 0.806, 0.5305, 0.9646], ["O", 0.8361, 0.6685, 0.1647], ["O", 0.4256, 0.3584, 0.1613], ["O", 0.609, 0.4341, 0.0278], ["O", 0.2332, 0.8375, 0.8489], ["O", 0.4624, 0.2896, 0.9518], ["O", 0.5137, 0.8675, 0.5427], ["Ti", 0.4069, 0.4196, 0.6999], ["Ti", 0.605, 0.929, 0.923], ["O", 0.4412, 0.2134, 0.3364], ["O", 0.0597, 0.3142, 0.1944], ["O", 0.1041, 0.0208, 0.6827], ["O", 0.2968, 0.5464, 0.7653], ["O", 0.4846, 0.0438, 0.9378], ["Ti", 0.4971, 0.8439, 0.6881], ["O", 0.6354, 0.5308, 0.2408], ["Ti", 0.8737, 0.4196, 0.8533], ["Lu", 0.5888, 0.3422, 0.2566], ["O", 0.2769, 0.9248, 0.3619], ["Ti", 0.0116, 0.6357, 0.6872], ["O", 0.4733, 0.8249, 0.879], ["Ti", 0.3547, 0.9684, 0.8846], ["O", 0.6288, 0.6728, 0.0728], ["O", 0.9587, 0.8496, 0.2627], ["O", 0.9969, 0.5412, 0.8137], ["O", 0.0269, 0.5361, 0.1322], ["Ti", 0.5402, 0.5608, 0.4622], ["O", 0.3358, 0.0743, 0.2225], ["O", 0.6652, 0.6925, 0.4824], ["Ti", 0.4305, 0.462, 0.0432], ["O", 0.8622, 0.9057, 0.0758], ["O", 0.3606, 0.1279, 0.5211], ["O", 0.5412, 0.4441, 0.7719], ["O", 0.1361, 0.744, 0.6723], ["Ti", 0.7685, 0.1101, 0.4524], ["O", 0.8258, 0.0594, 0.2735], ["O", 0.0499, 0.9461, 0.9263], ["Lu", 0.6407, 0.0541, 0.2224], ["O", 0.24, 0.6641, 0.9682], ["O", 0.6254, 0.9308, 0.0799], ["Ti", 0.3841, 0.0506, 0.3803], ["O", 0.2939, 0.42, 0.5607], ["O", 0.2407, 0.1047, 0.8731], ["O", 0.5281, 0.9796, 0.3526], ["Ti", 0.3112, 0.2684, 0.9246], ["O", 0.3711, 0.7395, 0.6938], ["O", 0.7001, 0.1495, 0.5982], ["Ti", 0.6404, 0.2728, 0.9737], ["O", 0.9724, 0.1365, 0.0595], ["O", 0.3819, 0.9788, 0.7291]]}, "run_times": ["r²SCAN and HSE06 on the channel's crystal in our DFT code (4 atoms): 11 s on 16 vCPUs (Intel Xeon).", "melt and quench of the insulator on the channel with PET-MAD, 10 runs (293 atoms): 819 to 1,983 s each on 16 vCPUs (AMD EPYC, Intel Xeon).", "r²SCAN relaxation of the stack in our DFT code, 10 runs (383 atoms): 527 to 1,035 s each on 16 vCPUs (Intel Xeon).", "melt, quench and vibrations of the glass with PET-MAD, on its energy's gradient, 6 runs (116 atoms): 3,354 to 4,105 s each on 4 vCPUs (AMD EPYC).", "r²SCAN relaxation of the glass in our DFT code, 6 runs (116 atoms): 348 to 1,095 s each on 16 vCPUs (AMD EPYC, Intel Xeon).", "levels of the glass in our DFT code, once with HSE06 and twice with dielectric-dependent PBE0, 6 runs (116 atoms): 437 to 991 s each on 16 vCPUs (AMD EPYC, Intel Xeon)."]}